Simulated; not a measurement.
{"series": "Ions by the loss of OSiMe3 from MH(OSiMe3), in the gas", "what_changes": "the central atom, M", "about": "These values are gathered from the members' own records, and the series may have further members that aren't given here. A pair of members is compared in the methods that have both. The methods disagree on it if two put it in opposite orders, each by more than any stated margin, and it's otherwise too close to tell if one is within that margin. Signs are counted likewise. A percentage is null where the mean size is within the margin. Agreement between methods doesn't show that they're right.", "quantities": [{"quantity": "the threshold at 0 K of dissociative attachment, with the electron on what is lost, in eV", "methods_and_checks": ["A threshold is the least energy that an electron has to bring for the parts at rest, with no barrier or resonance calculated, and a negative one means that the step gives out energy. Single points in PySCF, in a triple-zeta basis with diffuse functions (quadruple zeta for CCSD(T)), on ωB97X-D3(BJ) structures, with a shared spin–orbit shift and, unless the value is vertical, zero-point energy. A member may never have been made. Each ion has the lowest form that any start reached. Other isomers weren't searched for, and may lie lower. Thresholds of attachment aren't checked against measurements."], "members": [{"member": "e⁻ + ZnH(OSiMe3) → ZnH + OSiMe3⁻", "ωB97M-V": 1.68, "PBE0-D3(BJ)": 1.65, "r²SCAN-D4": 1.63, "B2GP-PLYP-D3(BJ)": 1.74, "CCSD(T)": 1.83}, {"member": "e⁻ + AlH(OSiMe3) → AlH + OSiMe3⁻", "ωB97M-V": 1.21, "PBE0-D3(BJ)": 1.52, "r²SCAN-D4": 1.66, "B2GP-PLYP-D3(BJ)": 1.45, "CCSD(T)": 1.28}, {"member": "e⁻ + SeH(OSiMe3) → SeH + OSiMe3⁻", "ωB97M-V": -0.26, "PBE0-D3(BJ)": -0.15, "r²SCAN-D4": -0.26, "B2GP-PLYP-D3(BJ)": -0.25, "CCSD(T)": -0.31}, {"member": "e⁻ + TeH(OSiMe3) → TeH + OSiMe3⁻", "ωB97M-V": -0.31, "PBE0-D3(BJ)": -0.21, "r²SCAN-D4": -0.32, "B2GP-PLYP-D3(BJ)": -0.26, "CCSD(T)": -0.32}], "agreement": {"margin": 0.05, "all methods": {"on_each_member's_sign": {"agree": 4, "disagree": 0}, "on_each_pair's_order": {"agree": 4, "disagree": 0, "too_close_to_tell": 2}}, "PBE0-D3(BJ) against ωB97M-V": {"on_each_member's_sign": {"agree": 4, "disagree": 0}, "on_each_pair's_order": {"agree": 5, "disagree": 0, "too_close_to_tell": 1}, "mean_difference": 0.123, "mean_absolute_difference_as_percent_of_the_mean_size": 15.9, "mean_absolute_difference_in_changes_between_members_as_percent_of_their_mean_size": 13.8}, "r²SCAN-D4 against ωB97M-V": {"on_each_member's_sign": {"agree": 4, "disagree": 0}, "on_each_pair's_order": {"agree": 4, "disagree": 0, "too_close_to_tell": 2}, "mean_difference": 0.0975, "mean_absolute_difference_as_percent_of_the_mean_size": 14.7, "mean_absolute_difference_in_changes_between_members_as_percent_of_their_mean_size": 20.3}, "B2GP-PLYP-D3(BJ) against ωB97M-V": {"on_each_member's_sign": {"agree": 4, "disagree": 0}, "on_each_pair's_order": {"agree": 5, "disagree": 0, "too_close_to_tell": 1}, "mean_difference": 0.09, "mean_absolute_difference_as_percent_of_the_mean_size": 10.4, "mean_absolute_difference_in_changes_between_members_as_percent_of_their_mean_size": 9.4}, "CCSD(T) against ωB97M-V": {"on_each_member's_sign": {"agree": 4, "disagree": 0}, "on_each_pair's_order": {"agree": 5, "disagree": 0, "too_close_to_tell": 1}, "mean_difference": 0.04, "mean_absolute_difference_as_percent_of_the_mean_size": 8.1, "mean_absolute_difference_in_changes_between_members_as_percent_of_their_mean_size": 9.1}}}, {"quantity": "the threshold at 0 K of dissociative ionisation, in eV", "methods_and_checks": ["A threshold is the least energy that an electron has to bring for the parts at rest, with no barrier or resonance calculated, and a negative one means that the step gives out energy. Single points in PySCF, in a triple-zeta basis with diffuse functions (quadruple zeta for CCSD(T)), on ωB97X-D3(BJ) structures, with a shared spin–orbit shift and, unless the value is vertical, zero-point energy. A member may never have been made. Each ion has the lowest form that any start reached. Other isomers weren't searched for, and may lie lower. The check that follows covers only the members that are marked as within it. On 16 measured thresholds of dissociative ionisation (of halomethanes, three hydrides and three carbonyls), ωB97M-V is off by a mean of 0.25 eV (2.1%), which passes the limit of 3% that was set beforehand, as do its trends."], "members": [{"member": "e⁻ + ZnH(OSiMe3) → ZnH⁺ + OSiMe3 + 2 e⁻", "ωB97M-V": 12.39, "PBE0-D3(BJ)": 12.31, "r²SCAN-D4": 12.51, "B2GP-PLYP-D3(BJ)": 12.56, "CCSD(T)": 12.69}, {"member": "e⁻ + AlH(OSiMe3) → AlH⁺ + OSiMe3 + 2 e⁻", "ωB97M-V": 12.31, "PBE0-D3(BJ)": 12.38, "r²SCAN-D4": 12.44, "B2GP-PLYP-D3(BJ)": 12.52, "CCSD(T)": 12.62}, {"member": "e⁻ + SeH(OSiMe3) → SeH⁺ + OSiMe3 + 2 e⁻", "ωB97M-V": 12.41, "PBE0-D3(BJ)": 12.37, "r²SCAN-D4": 12.33, "B2GP-PLYP-D3(BJ)": 12.43, "CCSD(T)": 12.49}, {"member": "e⁻ + TeH(OSiMe3) → TeH⁺ + OSiMe3 + 2 e⁻", "ωB97M-V": 11.65, "PBE0-D3(BJ)": 11.59, "r²SCAN-D4": 11.51, "B2GP-PLYP-D3(BJ)": 11.69, "CCSD(T)": 11.72}], "agreement": {"margin": 0.05, "all methods": {"on_each_member's_sign": {"agree": 4, "disagree": 0}, "on_each_pair's_order": {"agree": 3, "disagree": 3}}, "PBE0-D3(BJ) against ωB97M-V": {"on_each_member's_sign": {"agree": 4, "disagree": 0}, "on_each_pair's_order": {"agree": 3, "disagree": 1, "too_close_to_tell": 2}, "mean_difference": -0.0275, "mean_absolute_difference_as_percent_of_the_mean_size": 0.5, "mean_absolute_difference_in_changes_between_members_as_percent_of_their_mean_size": 19.9}, "r²SCAN-D4 against ωB97M-V": {"on_each_member's_sign": {"agree": 4, "disagree": 0}, "on_each_pair's_order": {"agree": 4, "disagree": 1, "too_close_to_tell": 1}, "mean_difference": 0.0075, "mean_absolute_difference_as_percent_of_the_mean_size": 1.0, "mean_absolute_difference_in_changes_between_members_as_percent_of_their_mean_size": 42.8}, "B2GP-PLYP-D3(BJ) against ωB97M-V": {"on_each_member's_sign": {"agree": 4, "disagree": 0}, "on_each_pair's_order": {"agree": 3, "disagree": 1, "too_close_to_tell": 2}, "mean_difference": 0.11, "mean_absolute_difference_as_percent_of_the_mean_size": 0.9, "mean_absolute_difference_in_changes_between_members_as_percent_of_their_mean_size": 29.7}, "CCSD(T) against ωB97M-V": {"on_each_member's_sign": {"agree": 4, "disagree": 0}, "on_each_pair's_order": {"agree": 4, "disagree": 1, "too_close_to_tell": 1}, "mean_difference": 0.19, "mean_absolute_difference_as_percent_of_the_mean_size": 1.6, "mean_absolute_difference_in_changes_between_members_as_percent_of_their_mean_size": 39.8}}}, {"quantity": "the threshold at 0 K of dissociative attachment, with the electron on what remains, in eV", "methods_and_checks": ["A threshold is the least energy that an electron has to bring for the parts at rest, with no barrier or resonance calculated, and a negative one means that the step gives out energy. Single points in PySCF, in a triple-zeta basis with diffuse functions (quadruple zeta for CCSD(T)), on ωB97X-D3(BJ) structures, with a shared spin–orbit shift and, unless the value is vertical, zero-point energy. A member may never have been made. Each ion has the lowest form that any start reached. Other isomers weren't searched for, and may lie lower. Thresholds of attachment aren't checked against measurements."], "members": [{"member": "e⁻ + ZnH(OSiMe3) → ZnH⁻ + OSiMe3", "ωB97M-V": 3.75, "PBE0-D3(BJ)": 3.62, "r²SCAN-D4": 3.66, "B2GP-PLYP-D3(BJ)": 3.97, "CCSD(T)": 4.03}, {"member": "e⁻ + AlH(OSiMe3) → AlH⁻ + OSiMe3", "ωB97M-V": 4.05, "PBE0-D3(BJ)": 3.93, "r²SCAN-D4": 4.0, "B2GP-PLYP-D3(BJ)": 4.29, "CCSD(T)": 4.13}, {"member": "e⁻ + SeH(OSiMe3) → SeH⁻ + OSiMe3", "ωB97M-V": 0.56, "PBE0-D3(BJ)": 0.5, "r²SCAN-D4": 0.39, "B2GP-PLYP-D3(BJ)": 0.65, "CCSD(T)": 0.62}, {"member": "e⁻ + TeH(OSiMe3) → TeH⁻ + OSiMe3", "ωB97M-V": 0.61, "PBE0-D3(BJ)": 0.55, "r²SCAN-D4": 0.46, "B2GP-PLYP-D3(BJ)": 0.76, "CCSD(T)": 0.72}], "agreement": {"margin": 0.05, "all methods": {"on_each_member's_sign": {"agree": 4, "disagree": 0}, "on_each_pair's_order": {"agree": 5, "disagree": 0, "too_close_to_tell": 1}}, "PBE0-D3(BJ) against ωB97M-V": {"on_each_member's_sign": {"agree": 4, "disagree": 0}, "on_each_pair's_order": {"agree": 5, "disagree": 0, "too_close_to_tell": 1}, "mean_difference": -0.0925, "mean_absolute_difference_as_percent_of_the_mean_size": 4.1, "mean_absolute_difference_in_changes_between_members_as_percent_of_their_mean_size": 2.0}, "r²SCAN-D4 against ωB97M-V": {"on_each_member's_sign": {"agree": 4, "disagree": 0}, "on_each_pair's_order": {"agree": 5, "disagree": 0, "too_close_to_tell": 1}, "mean_difference": -0.115, "mean_absolute_difference_as_percent_of_the_mean_size": 5.1, "mean_absolute_difference_in_changes_between_members_as_percent_of_their_mean_size": 3.1}, "B2GP-PLYP-D3(BJ) against ωB97M-V": {"on_each_member's_sign": {"agree": 4, "disagree": 0}, "on_each_pair's_order": {"agree": 5, "disagree": 0, "too_close_to_tell": 1}, "mean_difference": 0.175, "mean_absolute_difference_as_percent_of_the_mean_size": 7.8, "mean_absolute_difference_in_changes_between_members_as_percent_of_their_mean_size": 3.8}, "CCSD(T) against ωB97M-V": {"on_each_member's_sign": {"agree": 4, "disagree": 0}, "on_each_pair's_order": {"agree": 5, "disagree": 0, "too_close_to_tell": 1}, "mean_difference": 0.133, "mean_absolute_difference_as_percent_of_the_mean_size": 5.9, "mean_absolute_difference_in_changes_between_members_as_percent_of_their_mean_size": 5.1}}}]}